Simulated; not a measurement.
{"formula": "Li3Cr2NpS6", "space_group": "C2/m", "property": "band gap", "method": {"name": "HSE06, without phonons or spin–orbit coupling", "program": "dft", "known_error": "We have no test on such magnets, and in our tests on four magnetic dioxides of actinides HSE06 missed the measured gap by 0.3 eV on average."}, "notes": ["Whether the gap is direct is judged in the zone of the magnetic cell, which is twice as large as the crystal's primitive cell and folds its bands.", "HSE06 can open a false gap in a magnetic chalcogenide, pnictide or intermetallic compound of V, Cr, Fe, Co or Ni that is really a metal, or make a real gap far too wide: in one of our tests three times the measured one.", "Spin–orbit coupling, which is left out, splits a partly filled f shell, and may change this gap markedly.", "The remaining notes are on the crystal's structure and ground state.", "A partly filled 5f shell has several states in r²SCAN, and a calculation can end in one that is up to 0.1 eV per atom above the lowest, with another gap and another ranking of the magnetic orders.", "The ground state's moments on neptunium are the spins alone, without the orbital moments that spin–orbit coupling brings. The real moments on neptunium, and their order, may be quite different, or they may vanish.", "r²SCAN puts the filled 5f levels of neptunium too high and the empty ones too low, so the real gap may be much wider than r²SCAN's.", "r²SCAN can choose the wrong magnetic order, or give one to a crystal that really has none."], "caution": "The crystal's structure or ground state is in some doubt; see the notes after the results.", "structure": {"cell": {"a": 6.321, "b": 10.979, "c": 6.454, "beta": 109.04}, "sites": [["Li", "2a", 0, 0, 0], ["Li", "4g", 0, 0.332, 0], ["Cr", "4h", 0, 0.1671, 0.5], ["Np", "2d", 0, 0.5, 0.5], ["S", "4i", 0.2106, 0, 0.7364], ["S", "8j", 0.2392, 0.1845, 0.267]], "relaxed_in": "r²SCAN", "starting_structure": "a calculated one from the Alexandria database"}, "values": {"band_gap_eV": 1.58, "gap_type": "indirect", "least_direct_gap_eV": 1.63, "band_gap_with_spin_orbit_eV": null}, "ground_state": {"method": "r²SCAN", "program": "dft", "energy_above_hull_meV_per_atom": 52, "band_gap_eV": 0.62, "band_gap_with_spin_orbit_eV": 0.47, "magnetic_order": "antiferromagnetic"}, "notes_on_the_results": {"notes": ["HSE06 with spin–orbit coupling isn't set up here for magnets. The change that the coupling makes in r²SCAN would leave a gap of 1.43 eV, but what it does to this partly filled shell there needn't hold in HSE06.", "The remaining notes are on the crystal's structure and ground state.", "In its magnetic order, a distortion strains the crystal by up to 0.3% and shifts atoms by up to 0.03 Å, which is averaged out in the structure that is given."]}, "run_times": {"this_property": ["HSE06 single point with band energies, 2 runs (24 atoms, 24 k-points, bands at 5 k-points, spin-polarised): 4.8 to 12 min each on 32 vCPUs.", "PBEsol+U single point, 2 runs (24 atoms, 8 k-points, spin-polarised): 2.0 to 2.8 min each on 4 vCPUs.", "PBEsol+U search for the lowest filling of the orbitals (24 atoms, 8 k-points, spin-polarised, light settings): 11 min on 4 vCPUs (Intel Xeon).", "Together these used 9.9 vCPU-hours."]}}